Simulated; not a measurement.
{"formula": "ZnCr2S4", "space_group": "Fd-3m", "property": "relaxed structure and ground state", "method": {"name": "BEEF-vdW", "program": "VASP 6.6.1", "in_general": "The crystal is relaxed with density functional theory in VASP, a plane-wave PAW code, using BEEF-vdW, a nonlocal van der Waals functional that was trained on molecules, solids and surfaces, with spin. DFT starts from a learned potential's guess (PET-MAD or PET-OMat) where that lies near the starting structure, and from the starting structure too where the guess goes far. A few collinear magnetic orders are tried wherever a moment survives, and the relaxation keeps the starting symmetry unless such an order lowers it. All this is at 0 K, for perfectly ordered crystals, without zero-point energy, spin–orbit coupling or a Hubbard U. VASP gives the energies, forces and stresses, and our own optimiser moves the atoms and the cell, with the stress corrected for the finite cutoff."}, "caution": "Some of these results are doubtful; see the notes after them.", "values": {"volume_Å3_per_atom": 18.39, "density_g_per_cm3": 3.84, "formation_energy_eV_per_atom": -0.819, "band_gap_eV": 0.5, "least_direct_gap_eV": 0.84, "magnetic_order": "ferromagnetic", "net_spin_moment_μB_per_formula_unit": 6.0, "largest_atomic_spin_moment_μB": 2.77}, "structure": {"origin_choice": 2, "cell": {"a": 10.098}, "sites": [["Zn", "8a", 0.125, 0.125, 0.125], ["Cr", "16d", 0.5, 0.5, 0.5], ["S", "32e", 0.2603, 0.2603, 0.2603]], "relaxed_in": "BEEF-vdW", "starting_structure": "a measured one from the Crystallography Open Database", "before_relaxation": {"space_group": "Fd-3m", "origin_choice": 2, "cell": {"a": 9.974}, "sites": [["Zn", "8a", 0.125, 0.125, 0.125], ["Cr", "16d", 0.5, 0.5, 0.5], ["S", "32e", 0.2596, 0.2596, 0.2596]]}}, "measured": ["Measured at an unlisted temperature: a = 9.974 Å (Wittlinger et al., Physics and Chemistry of Minerals, 1997; COD 9006521). The relaxed volume is 3.8% larger. In the measured cell, the relaxed fractional coordinates put every atom within 0.02 Å of its measured place."], "notes_on_the_results": {"notes": ["Relaxed ZnCr₂S₄: space group Fd-3m, 14 atoms in the primitive cell, 18.39 Å³ per atom, 3.84 g/cm³", "Neighbours: Zn has 4 S at 2.37 Å [ZnS₄ tetrahedron]. Cr has 6 S at 2.42 Å [CrS₆ octahedron, angles 85 to 95°]. S has 1 Zn at 2.37 Å and 3 Cr at 2.42 Å. The shortest Cr–Cr distance is 3.57 Å.", "Formation energy: −0.819 eV per atom, from hcp Zn (space group P6_3/mmc), antiferromagnetic bcc Cr (space group Im-3m) and orthorhombic S₈ (space group Fddd).", "Magnetism: undecided, since the lowest states are too close to rank with confidence. One has opposed spins and no net moment, and the results here are for another, which is ferromagnetic, with a net moment of 6.00 μB per formula unit (μ₀M = 0.543 T). The moments within atomic spheres, whose radii are about 0.4 of each atom's shortest bond and so grow with it, are Cr 2.77, S −0.07 μB.", "No state is clearly lower than this one, of those found from seven collinear starts. On the structure relaxed from parallel spins, rougher runs with fewer k-points give the states these energies in meV per Cr, by the share of Cr–Cr pairs that are opposed: parallel, 0; 1/3 at 3.57 Å and 2/3 at 7.14 Å, +1.0; half at 3.57 Å and 2/3 at 7.14 Å, +7.4; 2/3 at 3.57 Å and 2/3 at 7.14 Å, +14.0. With each relaxed and with the full k-points, the best other state lies 1.6 meV per Cr lower. That is within these runs' error, and here parallel spins are shown. The gap depends on the order: in BEEF-vdW and on the same k-points, the other state, with opposed spins and no net moment, has a gap that is 0.72 eV wider. The list leaves out further states, from +17.7 up.", "Band gap (BEEF-vdW): 0.50 eV, from the top of the valence bands at a point near k = (0.61, 0.61, 0) in the majority spin to the bottom of the conduction bands at Γ in the other. The least direct gap within one spin is 0.84 eV, at Γ. Here k is in the reciprocal axes of the conventional cell."]}, "run_times": {"this_calculation": ["VASP, BEEF-vdW single point, 8 runs (14 atoms): from 57 s (3×3×3 k-mesh, spin-polarised, light settings) to 2.7 min (4×4×4 k-mesh, spin-polarised, light settings) on 16 vCPUs, summing to 15 min.", "VASP, BEEF-vdW single point, 4 runs (28 atoms, spin-polarised): from 3.3 min (32 k-points, light settings) to 8.7 min (54 k-points) on 32 vCPUs, summing to 21 min.", "The learned potential PET-OMat, finite-difference Hessian to precondition DFT's relaxation, 2 runs: 13 s (14 atoms) and 13 s (28 atoms) on 4 vCPUs (AMD EPYC).", "VASP, BEEF-vdW relaxation (14 atoms, 4×4×4 k-mesh, spin-polarised, 3 steps): 6.5 min on 16 vCPUs (AMD EPYC).", "VASP, BEEF-vdW relaxation (28 atoms, 18 k-points, spin-polarised, 4 steps): 41 min on 32 vCPUs (AMD EPYC).", "VASP, BEEF-vdW single point with band energies (14 atoms, 108 k-points, bands at 44 k-points, spin-polarised): 5.9 min on 16 vCPUs (AMD EPYC).", "Together these used 40 vCPU-hours."]}}